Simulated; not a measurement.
{"what": "the Ga 2p and O 1s XPS lines at a defect", "defect": "a vacancy of N", "place": "1.3 Å into the GaN from interface 1, the Ga face, (0001), of GaN under SiO₂", "stack": "SiO₂ on the polar faces of GaN", "series": ["XPS lines: the N vacancy in a stack of SiO₂ on the polar faces of GaN, by its depth at interface 1, the Ga face, (0001), of GaN under SiO₂"], "model": "The clean cell has 266 atoms and is 11.5 × 11.5 Å in the plane. It repeats 12 Å of GaN and 13 Å of amorphous SiO₂, with no vacuum. In the plane the GaN has r²SCAN's lattice constant (a = 3.184 Å). The film is one small, fully bonded network of about 2.3 g/cm³, which stands in for the glass. Interface 1 has 12 Ga–O bonds to the film. Interface 2 has seven N–Si and four N–Ga bonds to the film, with four Ga atoms in the film beside it. Both faces' bonding was chosen by counting electrons, to fill every bond and to offset the crystal's polarisation. The cell has one threefold Ga atom and three threefold O atoms. The cell is one of 48 networks that were annealed by switching bonds under a model of springs, with six H atoms on chosen sorts of site. The learned potential PET-MAD relaxed the lowest, and r²SCAN chose among eight for a low energy, a clean gap, a small field in the channel and a usual density. The cell was aged until 47 anneals and pushes with PET-MAD proposed nothing that r²SCAN put 0.01 eV lower. r²SCAN then relaxed its atoms and its period. A real interface has many local structures, and this is only one.", "method": "XPS binding energies by ΔSCF in VASP 6.6.1, with plane waves to 420 eV and PAW potentials, in the screened hybrid HSE06, the meta-GGA r²SCAN and the GGA PBEsol, each self-consistent. A binding energy is the total energy with one core electron taken from one atom, less the ground state's, with the atoms held. The valence electrons relax about the hole. The hole is spherical and has no spin, and the other core electrons are frozen, so there are no multiplets, spin–orbit splittings, satellites or widths. The structures were relaxed beforehand in our DFT code's HSE06. The runs have the one k-point (¼, ¼, ¼). The electron leaves the cell, and the hole's periodic images are removed by this study's own solution of Komsa and Pasquarello's model, with the layers' calculated optical permittivities. That leaves a lone hole at its nearest interface, with the thick layer on each side going on for ever, and with any layer of under 8.5 Å between them as it is. No layer has free carriers. The defect has the lowest form that a search found near its site, from starts that were built by rule or proposed by learned potentials. It's named as it was built, and its bonds show what it became. Only a few of the added and near atoms have a hole. Most near ones were picked for a bond to an added atom or for the largest change of their potential in our DFT code, so they aren't typical. Each charge has the spin that a search for lower electronic states found in our DFT code, and keeps it with the hole. Of the charges that stayed at the defect, those given are up to three that HSE06 has lowest as the Fermi level crosses the gap of GaN, with the one at its top, and the neutral one of a bare O vacancy. None under −4 was tried, and those over +4 only for some impurities and added protons. The defect's own images are removed by that model too, with static permittivities, and its cell is lined up with the clean stack at the far atoms. The PAW files are Ga_d, H, N, O and Si_GW. VASP's warning from BRMIX comes once, as a charged cell's run starts from neutral atoms' densities, and is harmless there. Where mixing didn't settle, a run went on by direct minimisation, and any error from FEXCP is that first try's.", "known_errors": "Against measurements, this study's HSE06 values (r²SCAN's at metals) were off on average by 0.32 eV (28.4%) in 55 shifts of atoms at interfaces or defects (with the right sign in 50 of the 51 of 0.3 eV or more), 0.33 eV (12.1%) in 16 shifts between layers (with the right sign in 16 of the 16 of 0.3 eV or more) and 0.42 eV (42% of a typical shift of 1 eV) in 38 lines counted from another element's or from a metal's Fermi level. Our marks are 25% with nine right signs in ten for each of the first two groups, and 0.5 eV for the third. By those, the first misses. Without GeO₂'s values, whose miss led us to change Ge's PAW file, the first group was 0.29 eV (26.6%) off, and the first misses. 49 more measured values have no calculated one. A measured peak's assignment to a bonding is itself often inferred, and some were measured on another shell, as Ga's and Ge's 3d. Of the shifts in the first two groups, Ga's 6 were 0.39 eV (55%) off, too small; O's 12 were 0.50 eV (32.1%) off. As a test of the frozen core, HSE06's shifts between gas molecules were set against all-electron ΔSCF in PySCF: Ga 2p was, on average over 2 shifts, 0.08 eV (5%) too large; O 1s was, on average over 15 shifts, 0.02 eV (1%) off. In r²SCAN, a cell of twice the area moved six shifts in three clean stacks by up to 0.04 eV (4% of a shift of 1 eV), and a 4 × 4 mesh of k-points by up to 0.01. A shift between two layers includes this model's interface dipole. Its error can only be judged from the band offsets, which have the functional's own error too. In our DFT code's HSE06 its barrier for holes from GaN into amorphous SiO₂, at its (0001) face, is 1.16 eV (53%) under the median of 4 laboratories' measurements, which span 1.4 eV. In our DFT code's HSE06 its barrier for holes from GaN into amorphous SiO₂, at its (000-1) face, is 1.60 eV (60%) under the median of 2 laboratories' measurements, which span 1.1 eV. Over this study's defects the size checks average 0.02, 0.03 and 0.07 eV at charges 0, ±1 and ±2 (about 9, 3 and 6% of the initial-state changes), though far-reaching forms have none. At ±3 and ±4, where few have one, the correction for the defect's images averages 0.4 eV (25%). No higher charge has one, so those are the least sure. ", "notes": ["With the defect in charge +3, a neighbouring O has moved into the vacant site; O247 lies 3.2 Å from its own site in the clean stack; O247 has moved onto the site of N133; 4 bonds beyond the defect's own atoms have formed or broken, so the changes include a rearrangement of the stack.", "With the defect in charge +1, a neighbouring O has moved into the vacant site; O247 lies 3.1 Å from its own site in the clean stack; O247 has moved onto the site of N133.", "With the defect in charge 0, a neighbouring O has moved into the vacant site; O247 lies 3.2 Å from its own site in the clean stack; O247 has moved onto the site of N133.", "With the defect in charge −1, a neighbouring O has moved into the vacant site; O247 lies 3.2 Å from its own site in the clean stack; O247 has moved onto the site of N133.", "An unpaired electron splits the lines of the atoms that it lies on, and the values are of the mean.", "No value is given where the hole pulls an empty level under the filled ones, and draws electrons into it, which sudden photoemission need not do. That is so in r²SCAN for Ga149 in charge +3, and in r²SCAN and PBEsol for Ga149 in charge 0.", "A hole and its periodic images can pull an empty level under the filled ones, and the lowest state then has electrons in that level, which sudden photoemission need not put there. Where that happened or was likely, or the run didn't settle, the value is instead that of the state which direct minimisation reaches from the ground state's orbitals, with no empty bands, of which VASP warns. That is so in PBEsol for Ga149 in charge +3.", "No value is given where it wasn't run, as r²SCAN's hole had drawn electrons into an empty level. That is so in HSE06 for Ga149 in charge 0."], "conventions": "A shift is positive where the binding energy is higher, and counts from a layer's mean line in the clean stack: Ga 2p from that of the GaN and O 1s from that of the amorphous SiO₂. A mean line is that of the layer's regular inner atoms, with their mean initial state and the mean screening of up to three of them. A shift's initial-state part is that of the core's Kohn–Sham level in the ground state, and its final-state part is the rest, which comes from how the hole is screened. Each binding energy is calculated as a difference from the same line in a gas, and put on an absolute scale by the measured O 1s at 539.9 eV in H₂O (as given in Huang, J. Chem. Theory Comput., 20, 7990, 2024). A shift uses no measured value. The valence edge of GaN is its bulk's, at the layer's middle in the clean stack, in each functional's own bands, and a crystal's includes spin–orbit coupling. Its distance from this cell's last filled level is our DFT code's, with r²SCAN's for PBEsol. A measurement from the Fermi level is higher by that level's height over the edge. An IAO charge is an atom's charge in our DFT code's intrinsic atomic orbitals, in HSE06, without the hole. Atoms keep their numbers in the clean stack. A depth counts from the plane that divides two layers, which an interface's own atoms can lie on either side of. Interface 1 is the Ga face, (0001), of GaN under SiO₂. Interface 2 is the N face, (000-1), of GaN under SiO₂. Added atoms follow the last. A change is an atom's binding energy with the defect, less its own in the clean stack. Places in Å count from the defect's centre, with z across the layers. In the model of the images the defect is three Gaussian charges of either sign, at that centre and 4 Å above and below it, which add up to its own and are fitted to the far atoms' levels. A size check is what a cell of twice the area, relaxed again, would add to a line's initial-state part, going by the potential at that atom in our DFT code's HSE06. The values don't include it.", "mean_lines_of_the_clean_stack": [{"line": "Ga 2p", "layer": "GaN", "inner_atoms": 45, "of_which_a_hole_counts_in_the_mean": 1, "shift_eV": "the zero", "Ga 2p binding energy from the valence edge of GaN, less that of gaseous GaCl₃ from the vacuum, eV": {"HSE06": -11.11, "r²SCAN": -10.52, "PBEsol": -10.16}, "standard_deviation_of_their_initial_state_shifts_in_PBEsol_eV": 0.11, "slope_of_the_layer's_initial_state_shifts_along_z_in_PBEsol_eV_per_nm": -0.02, "part of the line that is screening by the other layers, in the continuum model, eV": 0.05}, {"line": "O 1s", "layer": "amorphous SiO₂", "inner_atoms": 36, "of_which_a_hole_counts_in_the_mean": 3, "shift_eV": "the zero", "O 1s binding energy from the valence edge of GaN, eV": {"HSE06": 529.62, "r²SCAN": 530.25, "PBEsol": 530.56}, "standard_deviation_of_their_initial_state_shifts_in_PBEsol_eV": 0.16, "slope_of_the_layer's_initial_state_shifts_along_z_in_PBEsol_eV_per_nm": 0.08, "part of the line that is screening by the other layers, in the continuum model, eV": -0.13}], "the_same_atoms_in_the_clean_stack": [{"atom": "Ga149", "place": "0.8 Å into the GaN from interface 1", "bonds_angstrom": {"N123": 1.903, "N133": 1.93, "N135": 1.986, "O152": 2.104}, "iao_charge": 0.98, "Ga 2p shift, eV": {"HSE06": 0.71, "r²SCAN": 0.63, "PBEsol": 0.59}, "parts_of_PBEsol's_shift_eV": {"initial_state": 0.37, "final_state": 0.22}}, {"atom": "O247", "place": "1.1 Å into the amorphous SiO₂ from interface 1", "bonds_angstrom": {"Si201": 1.598, "Ga146": 1.803}, "bond_angles_degrees": [120], "iao_charge": -0.87, "O 1s shift, eV": {"HSE06": -1.47, "r²SCAN": -1.5, "PBEsol": -1.46}, "parts_of_PBEsol's_shift_eV": {"initial_state": -0.56, "final_state": -0.9}}, {"atom": "Ga146", "place": "0.7 Å into the GaN from interface 1", "bonds_angstrom": {"O247": 1.803, "N128": 1.939, "N130": 1.956, "N133": 1.977}, "iao_charge": 0.94, "Ga 2p shift, eV": {"HSE06": -0.16, "r²SCAN": -0.17, "PBEsol": -0.17}, "parts_of_PBEsol's_shift_eV": {"initial_state": -0.47, "final_state": 0.3}}], "with_the_defect": [{"charge": "+3", "net_spin_moment_mu_B": 0, "place": "1.3 Å into the GaN from interface 1", "new_bonds_angstrom": {"Ga118–O247": 2.06, "Ga146–O152": 1.83, "Ga147–O247": 2.08, "Ga149–O247": 1.91, "Si201–O233": 1.62}, "broken_bonds_angstrom": {"Ga148–O152": 2.86, "Ga149–O152": 2.71, "Si182–O233": 2.9, "Si201–O247": 4.12}, "atoms_with_a_hole": [{"atom": "Ga149", "which": "1.8 Å from the defect's centre", "place": "1.0 Å into the GaN from interface 1", "bonds_angstrom": {"N123": 1.86, "N135": 1.878, "O247": 1.909}, "bond_angles_degrees": [116, 116, 117], "iao_charge": 1.06, "Ga 2p shift, eV": {"HSE06": 2.89, "PBEsol": 2.57}, "parts_of_PBEsol's_shift_eV": {"initial_state": 2.47, "final_state": 0.1}, "change_eV": {"HSE06": 2.19, "PBEsol": 1.98}, "parts_of_PBEsol's_change_eV": {"initial_state": 2.1, "final_state": -0.12}, "size_check_eV": -0.04}, {"atom": "O247", "which": "0.2 Å from the defect's centre", "place": "1.4 Å into the GaN from interface 1", "bonds_angstrom": {"Ga149": 1.909, "Ga118": 2.055, "Ga146": 2.056, "Ga147": 2.079}, "iao_charge": -0.71, "O 1s shift, eV": {"HSE06": 1.71, "r²SCAN": 1.58, "PBEsol": 1.52}, "parts_of_PBEsol's_shift_eV": {"initial_state": 3.57, "final_state": -2.05}, "change_eV": {"HSE06": 3.18, "r²SCAN": 3.08, "PBEsol": 2.98}, "parts_of_PBEsol's_change_eV": {"initial_state": 4.13, "final_state": -1.15}, "size_check_eV": -0.07}, {"atom": "Ga146", "which": "2.0 Å from the defect's centre", "place": "0.8 Å into the GaN from interface 1", "bonds_angstrom": {"O152": 1.835, "N128": 1.899, "N130": 1.904, "O247": 2.056}, "iao_charge": 1.03, "Ga 2p shift, eV": {"HSE06": 2.31, "r²SCAN": 2.21, "PBEsol": 2.1}, "parts_of_PBEsol's_shift_eV": {"initial_state": 1.8, "final_state": 0.3}, "change_eV": {"HSE06": 2.48, "r²SCAN": 2.38, "PBEsol": 2.28}, "parts_of_PBEsol's_change_eV": {"initial_state": 2.27, "final_state": 0.01}, "size_check_eV": -0.06}], "near_atoms_angstrom": {"O247": [-0.12, 0.04, -0.12], "Ga149": [1.69, 0.46, 0.32], "Ga146": [-0.51, -1.87, 0.53], "Ga147": [-1.41, 1.43, 0.73], "Ga118": [-0.09, 0.0, -2.17], "O152": [0.55, -1.39, 1.94], "N123": [2.96, -0.83, -0.11], "N135": [2.21, 2.24, 0.06], "O241": [-1.0, 1.68, 2.49], "N104": [1.7, 0.5, -2.62], "N131": [-3.09, 0.76, 0.05], "N134": [-0.84, 3.07, -0.09], "N101": [-0.54, -1.79, -2.62], "N130": [0.74, -3.14, -0.16], "N102": [-1.4, 1.28, -2.66], "N128": [-2.3, -2.33, 0.11], "Ga148": [2.5, -2.62, 0.24]}, "PBEsol's initial-state changes of the near atoms' lines, with no hole, eV": {"O247 1s": 4.13, "Ga149 2p": 2.1, "Ga146 2p": 2.27, "Ga147 2p": 1.75, "Ga118 2p": 1.47, "O152 1s": 1.55, "N123 1s": 2.21, "N135 1s": 1.44, "O241 1s": 1.68, "N104 1s": 1.36, "N131 1s": 1.3, "N134 1s": 1.23, "N101 1s": 1.23, "N130 1s": 1.48, "N102 1s": 1.12, "N128 1s": 1.55, "Ga148 2p": 1.87}}, {"charge": "+1", "net_spin_moment_mu_B": 0, "place": "1.3 Å into the GaN from interface 1", "new_bonds_angstrom": {"Ga118–O247": 2.03, "Ga146–Si201": 2.44, "Ga147–O247": 2.02, "Ga149–O247": 1.96}, "broken_bonds_angstrom": {"Ga146–O247": 2.33, "Si201–O247": 3.49}, "atoms_with_a_hole": [{"atom": "Ga149", "which": "2.0 Å from the defect's centre", "place": "0.8 Å into the GaN from interface 1", "bonds_angstrom": {"N123": 1.892, "N135": 1.947, "O247": 1.961, "O152": 2.005}, "iao_charge": 1.04, "Ga 2p shift, eV": {"HSE06": 1.56, "r²SCAN": 1.47, "PBEsol": 1.38}, "parts_of_PBEsol's_shift_eV": {"initial_state": 1.07, "final_state": 0.31}, "change_eV": {"HSE06": 0.86, "r²SCAN": 0.83, "PBEsol": 0.79}, "parts_of_PBEsol's_change_eV": {"initial_state": 0.7, "final_state": 0.09}, "size_check_eV": 0.0}, {"atom": "O247", "which": "0.1 Å from the defect's centre", "place": "1.3 Å into the GaN from interface 1", "bonds_angstrom": {"Ga149": 1.961, "Ga147": 2.015, "Ga118": 2.034}, "bond_angles_degrees": [106, 111, 116], "iao_charge": -0.72, "O 1s shift, eV": {"HSE06": 0.35, "r²SCAN": 0.27, "PBEsol": 0.27}, "parts_of_PBEsol's_shift_eV": {"initial_state": 2.36, "final_state": -2.09}, "change_eV": {"HSE06": 1.82, "r²SCAN": 1.77, "PBEsol": 1.73}, "parts_of_PBEsol's_change_eV": {"initial_state": 2.93, "final_state": -1.2}, "size_check_eV": -0.02}, {"atom": "Ga146", "which": "2.3 Å from the defect's centre", "place": "0.3 Å into the GaN from interface 1", "bonds_angstrom": {"N128": 1.948, "N130": 1.982, "Si201": 2.443}, "bond_angles_degrees": [95, 107, 151], "iao_charge": 0.56, "Ga 2p shift, eV": {"HSE06": 0.91, "r²SCAN": 0.85, "PBEsol": 0.79}, "parts_of_PBEsol's_shift_eV": {"initial_state": 0.79, "final_state": 0.0}, "change_eV": {"HSE06": 1.08, "r²SCAN": 1.02, "PBEsol": 0.96}, "parts_of_PBEsol's_change_eV": {"initial_state": 1.26, "final_state": -0.3}, "size_check_eV": 0.0}], "near_atoms_angstrom": {"O247": [0.06, 0.07, 0.02], "Ga118": [0.03, 0.02, -2.02], "Ga149": [1.93, 0.35, 0.52], "Ga147": [-1.27, 1.41, 0.73], "Ga146": [-0.47, -1.99, 0.98], "O152": [2.11, -1.13, 1.85], "N131": [-2.99, 0.78, 0.06], "N101": [-0.45, -1.75, -2.57], "N130": [0.85, -3.06, -0.04], "N102": [-1.28, 1.29, -2.61], "N134": [-0.74, 3.1, -0.05], "N135": [2.3, 2.21, 0.08], "O241": [-1.08, 1.66, 2.52], "N128": [-2.22, -2.32, 0.19], "N104": [1.78, 0.53, -2.66], "N123": [3.22, -0.75, -0.32], "Si201": [0.97, -1.64, 2.92]}, "PBEsol's initial-state changes of the near atoms' lines, with no hole, eV": {"O247 1s": 2.93, "Ga118 2p": 0.69, "Ga149 2p": 0.7, "Ga147 2p": 0.78, "Ga146 2p": 1.26, "O152 1s": 0.78, "N131 1s": 0.53, "N101 1s": 0.47, "N130 1s": 0.52, "N102 1s": 0.46, "N134 1s": 0.49, "N135 1s": 0.49, "O241 1s": 0.67, "N128 1s": 0.63, "N104 1s": 0.46, "N123 1s": 0.45, "Si201 2p": 1.07}}, {"charge": "0", "net_spin_moment_mu_B": 1, "hirshfeld_spins_in_dft's_HSE06": {"Ga149": 0.51}, "place": "1.3 Å into the GaN from interface 1", "new_bonds_angstrom": {"Ga118–O247": 1.97, "Ga146–O152": 1.78, "Ga147–O247": 1.99, "Ga148–Si201": 2.48, "Ga149–O247": 2.19}, "broken_bonds_angstrom": {"Ga148–O152": 3.11, "Ga149–O152": 3.48, "Si201–O247": 3.86}, "atoms_with_a_hole": [{"atom": "Ga149", "which": "2.0 Å from the defect's centre", "place": "0.6 Å into the GaN from interface 1", "bonds_angstrom": {"N123": 1.943, "N135": 1.977, "O247": 2.192}, "bond_angles_degrees": [104, 106, 107], "iao_charge": 0.67, "size_check_eV": 0.0}, {"atom": "O247", "which": "0.2 Å from the defect's centre", "place": "1.4 Å into the GaN from interface 1", "bonds_angstrom": {"Ga118": 1.974, "Ga147": 1.994, "Ga146": 2.035, "Ga149": 2.192}, "iao_charge": -0.71, "O 1s shift, eV": {"HSE06": -0.2, "r²SCAN": -0.24, "PBEsol": -0.23}, "parts_of_PBEsol's_shift_eV": {"initial_state": 1.87, "final_state": -2.1}, "change_eV": {"HSE06": 1.27, "r²SCAN": 1.25, "PBEsol": 1.23}, "parts_of_PBEsol's_change_eV": {"initial_state": 2.43, "final_state": -1.2}, "size_check_eV": -0.02}, {"atom": "Ga146", "which": "2.0 Å from the defect's centre", "place": "0.7 Å into the GaN from interface 1", "bonds_angstrom": {"O152": 1.776, "N130": 1.91, "N128": 1.917, "O247": 2.035}, "iao_charge": 0.99, "Ga 2p shift, eV": {"HSE06": 0.19, "r²SCAN": 0.17, "PBEsol": 0.15}, "parts_of_PBEsol's_shift_eV": {"initial_state": -0.19, "final_state": 0.34}, "change_eV": {"HSE06": 0.36, "r²SCAN": 0.35, "PBEsol": 0.32}, "parts_of_PBEsol's_change_eV": {"initial_state": 0.28, "final_state": 0.04}, "size_check_eV": 0.0}], "near_atoms_angstrom": {"O247": [-0.14, 0.03, -0.07], "Ga146": [-0.53, -1.86, 0.57], "Ga149": [1.83, 0.56, 0.73], "Ga118": [-0.05, 0.04, -2.05], "Ga147": [-1.35, 1.41, 0.71], "O152": [-0.14, -1.84, 2.3], "N123": [3.02, -0.72, -0.12], "N130": [0.8, -3.04, -0.11], "N101": [-0.52, -1.74, -2.6], "N131": [-3.08, 0.8, 0.06], "N104": [1.71, 0.55, -2.64], "O241": [-1.15, 1.65, 2.49], "N134": [-0.81, 3.11, -0.07], "N102": [-1.37, 1.32, -2.63], "N135": [2.26, 2.34, -0.01], "N128": [-2.34, -2.29, 0.08], "Ga148": [2.51, -2.41, 0.77]}, "PBEsol's initial-state changes of the near atoms' lines, with no hole, eV": {"O247 1s": 2.43, "Ga146 2p": 0.28, "Ga149 2p": -0.22, "Ga118 2p": 0.24, "Ga147 2p": 0.36, "O152 1s": -0.96, "N123 1s": 0.16, "N130 1s": -0.16, "N101 1s": 0.09, "N131 1s": 0.15, "N104 1s": 0.1, "O241 1s": 0.18, "N134 1s": 0.15, "N102 1s": 0.12, "N135 1s": -0.26, "N128 1s": 0.14, "Ga148 2p": -0.35}}, {"charge": "−1", "net_spin_moment_mu_B": 0, "place": "1.3 Å into the GaN from interface 1", "new_bonds_angstrom": {"Ga118–O247": 1.91, "Ga146–O152": 1.78, "Ga147–O247": 1.93, "Ga148–Si201": 2.48}, "broken_bonds_angstrom": {"Ga148–O152": 3.13, "Ga149–O152": 3.43, "Si201–O247": 3.93}, "atoms_with_a_hole": [{"atom": "Ga149", "which": "2.3 Å from the defect's centre", "place": "0.2 Å into the GaN from interface 1", "bonds_angstrom": {"N123": 2.141, "N135": 2.171}, "bond_angles_degrees": [96], "iao_charge": 0.36, "Ga 2p shift, eV": {"HSE06": -1.33, "r²SCAN": -1.31, "PBEsol": -1.23}, "parts_of_PBEsol's_shift_eV": {"initial_state": -1.33, "final_state": 0.1}, "change_eV": {"HSE06": -2.04, "r²SCAN": -1.94, "PBEsol": -1.82}, "parts_of_PBEsol's_change_eV": {"initial_state": -1.7, "final_state": -0.12}, "size_check_eV": 0.02}, {"atom": "O247", "which": "0.3 Å from the defect's centre", "place": "1.4 Å into the GaN from interface 1", "bonds_angstrom": {"Ga118": 1.912, "Ga147": 1.933, "Ga146": 1.951}, "bond_angles_degrees": [114, 118, 118], "iao_charge": -0.73, "O 1s shift, eV": {"HSE06": -1.1, "r²SCAN": -1.11, "PBEsol": -1.05}, "parts_of_PBEsol's_shift_eV": {"initial_state": 0.87, "final_state": -1.92}, "change_eV": {"HSE06": 0.37, "r²SCAN": 0.39, "PBEsol": 0.41}, "parts_of_PBEsol's_change_eV": {"initial_state": 1.44, "final_state": -1.03}, "size_check_eV": 0.01}, {"atom": "Ga146", "which": "2.0 Å from the defect's centre", "place": "0.7 Å into the GaN from interface 1", "bonds_angstrom": {"O152": 1.784, "N130": 1.918, "N128": 1.929, "O247": 1.951}, "iao_charge": 0.99, "Ga 2p shift, eV": {"HSE06": -0.47, "r²SCAN": -0.47, "PBEsol": -0.45}, "parts_of_PBEsol's_shift_eV": {"initial_state": -0.83, "final_state": 0.38}, "change_eV": {"HSE06": -0.31, "r²SCAN": -0.29, "PBEsol": -0.28}, "parts_of_PBEsol's_change_eV": {"initial_state": -0.35, "final_state": 0.07}, "size_check_eV": 0.01}], "near_atoms_angstrom": {"O247": [-0.31, -0.03, -0.13], "Ga146": [-0.53, -1.84, 0.58], "Ga118": [-0.05, 0.04, -2.02], "Ga147": [-1.33, 1.39, 0.7], "Ga149": [1.9, 0.59, 1.11], "O152": [-0.15, -1.87, 2.32], "N130": [0.8, -3.03, -0.11], "N123": [3.06, -0.73, -0.11], "N101": [-0.52, -1.74, -2.62], "N104": [1.71, 0.55, -2.64], "N131": [-3.1, 0.81, 0.06], "N134": [-0.8, 3.1, -0.06], "O241": [-1.23, 1.66, 2.49], "N102": [-1.37, 1.32, -2.64], "N128": [-2.34, -2.3, 0.08], "N135": [2.3, 2.39, -0.04], "Ga148": [2.52, -2.39, 0.75]}, "PBEsol's initial-state changes of the near atoms' lines, with no hole, eV": {"O247 1s": 1.44, "Ga146 2p": -0.35, "Ga118 2p": -0.32, "Ga147 2p": -0.22, "Ga149 2p": -1.7, "O152 1s": -1.52, "N130 1s": -0.63, "N123 1s": -0.82, "N101 1s": -0.35, "N104 1s": -0.36, "N131 1s": -0.36, "N134 1s": -0.26, "O241 1s": -0.33, "N102 1s": -0.3, "N128 1s": -0.35, "N135 1s": -1.29, "Ga148 2p": -0.96}}], "agreement_of_the_functionals_on_the_changes": {"margin": 0.1, "all methods": {"on_each_atom's_sign": {"agree": 11, "disagree": 0}, "on_each_pair's_order": {"agree": 54, "disagree": 0, "too_close_to_tell": 1}}, "PBEsol against HSE06": {"on_each_atom's_sign": {"agree": 11, "disagree": 0}, "on_each_pair's_order": {"agree": 54, "disagree": 0, "too_close_to_tell": 1}, "mean_difference": -0.0618, "mean_absolute_difference_as_percent_of_the_mean_size": 7.9, "mean_absolute_difference_in_changes_between_atoms_as_percent_of_their_mean_size": 8.7}, "r²SCAN against HSE06": {"on_each_atom's_sign": {"agree": 10, "disagree": 0}, "on_each_pair's_order": {"agree": 44, "disagree": 0, "too_close_to_tell": 1}, "mean_difference": -0.023, "mean_absolute_difference_as_percent_of_the_mean_size": 3.7, "mean_absolute_difference_in_changes_between_atoms_as_percent_of_their_mean_size": 4.1}}, "median minutes for one hole on 32 CPUs, with each functional starting from the last one's orbitals": {"PBEsol": 6.6, "r²SCAN": 6.4, "HSE06": 55.0}, "run_times": ["single points of the ground state in VASP, in PBEsol, then r²SCAN, then HSE06, 5 runs (265 to 266 atoms): 3,909 to 8,911 s each on 32 vCPUs (AMD EPYC, Intel Xeon).", "single points with a core hole in VASP, in PBEsol, then r²SCAN, then HSE06, 18 runs (265 to 266 atoms): 2,509 to 7,919 s each on 32 vCPUs (AMD EPYC, Intel Xeon).", "single points with a core hole in VASP, in PBEsol, then r²SCAN, 2 runs (265 atoms): 1,633 to 1,785 s each on 32 vCPUs (AMD EPYC).", "single points with a core hole and no empty bands in VASP, from PBEsol's ground state, in PBEsol, then r²SCAN (265 atoms): 930 s on 32 vCPUs (AMD EPYC)."]}